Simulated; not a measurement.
{"formula": "CuCl", "space_group": "F-43m", "property": "the gap in a hybrid whose share of exact exchange follows the crystal's screening", "method": {"name": "a dielectric-dependent hybrid, starting from the crystal as relaxed in r²SCAN", "program": "dft", "run_in": "DD-r²SCANH with spin–orbit coupling", "in_general": "DD-r²SCANH is r²SCAN with a share 1/ε∞ of exact exchange at every range. Elements beyond Ni bring spin–orbit coupling, except beside some lanthanides. Zero-point motion, narrowing wide gaps by up to 1 eV, is omitted. Allowing for both, over 39 solids (Riemelmoser et al., 2026, Nat. Commun. 17, 8323) its mean error was 0.1 eV for gaps under 4.5 eV and 0.4 above. HSE06 rivals it only below 2 eV. The DFT code gives the permittivity and the levels, and our own scripts find the band edges among them.", "caveats": ["This hybrid has no fitted number, but its authors chose r²SCAN as its base by agreement with measured band gaps, and this crystal may have been among those compared."]}, "notes": ["The DFT code calculated the crystal as relaxed in r²SCAN, with no atom moved, in the dielectric-dependent hybrid DD-r²SCANH, which here is r²SCAN with 22.2% exact exchange at every range.", "That share is the inverse of the electronic permittivity, which by perturbation theory in r²SCAN is 4.50."], "values": {"band_gap_by_DD-r²SCANH_in_eV": 3.05, "excess_of_the_least_direct_gap_over_the_band_gap_by_DD-r²SCANH_in_eV": 0, "electronic_permittivity_by_r²SCAN": 4.5}, "structure": {"cell": {"a": 5.357}, "sites": [["Cu", "4a", 0, 0, 0], ["Cl", "4c", 0.25, 0.25, 0.25]], "relaxed_in": "r²SCAN", "starting_structure": "a measured one from the Crystallography Open Database"}, "notes_on_the_results": {"notes": ["Band gap in DD-r²SCANH, with spin–orbit coupling: 3.05 eV, direct, at Γ. Without the coupling the band gap is 3.11 eV."]}, "run_times": {"this_calculation": ["r²SCAN DFPT permittivity and Born charges with their ground state (2 atoms, 8×8×8 k-mesh, 8×8×8 k-mesh for the field's response in a reduced basis): 19 s on 4 vCPUs (Intel Xeon).", "r²SCAN-based global hybrid single point (2 atoms, 7×7×7 k-mesh): 5 s on 16 vCPUs (Intel Xeon).", "r²SCAN+SOC single point with band energies (2 atoms, 7×7×7 k-mesh, with a search for the band edges over many further k-points): 5 s on 4 vCPUs (Intel Xeon).", "r²SCAN-based global hybrid+SOC single point (2 atoms, 7×7×7 k-mesh): 24 s on 16 vCPUs (Intel Xeon).", "Together these used 9.3 vCPU-minutes."]}}